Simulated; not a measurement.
{"formula": "In3GaSb4", "space_group": "P-43m", "property": "band gap under pressure", "method": {"name": "r²SCAN+rVV10, from cells of slightly less and more volume with the shape and atoms relaxed, at 0 K", "program": "dft", "known_error": "In our tests of r²SCAN on nine mostly stiff crystals without moments, the gap's dE/d ln V was on average 1.0 eV from the measured one and its dE/dP 7 meV per GPa, though a soft crystal's error per GPa can be many times that."}, "notes": ["The remaining notes are on the crystal's structure and ground state.", "With spin–orbit coupling a gap in r²SCAN+rVV10 is usually too narrow, so it needn't be nearer the real one than the gap without."], "caution": "Some of these results are doubtful; see the notes after them.", "values": {"gap_slope_with_pressure_meV_per_GPa": 129, "gap_slope_with_log_volume_eV": -6.07, "least_direct_gap_slope_with_log_volume_eV": -6.07, "hydrostatic_bulk_modulus_GPa": 47.1}, "structure": {"cell": {"a": 6.418}, "sites": [["In", "3c", 0, 0.5, 0.5], ["Ga", "1a", 0, 0, 0], ["Sb", "4e", 0.2409, 0.2409, 0.2409]], "relaxed_in": "r²SCAN+rVV10", "starting_structure": "an ordered model of a disordered alloy, made by putting other elements into a structure from the Materials Project or the Crystallography Open Database and relaxing it with the learned potential PET-OMat"}, "ground_state": {"method": "r²SCAN+rVV10", "program": "dft", "energy_above_hull_meV_per_atom": 12, "band_gap_eV": 0.11, "band_gap_with_spin_orbit_eV": 0.0, "magnetic_order": "none"}, "notes_on_the_results": {"notes": ["With 1% less and more volume (steps of 0.01 in ln V), and the shape and atoms relaxed, the pressure changes by +0.49 and −0.45 GPa, which is a bulk modulus of 47.1 GPa.", "The r²SCAN+rVV10 gap changes by +61 meV when squeezed and by −61 meV when stretched, so dE/d ln V is −6.07 eV and dE/dP is 128.8 meV per GPa.", "The gap stays direct, so the least direct gap has nearly the same slope.", "Spin–orbit coupling closes the gap in r²SCAN+rVV10, so these values, which leave it out, may be far off.", "The remaining notes are on the crystal's structure and ground state.", "Another structure of this formula, one from Alexandria in space group I-42m, lies 7 meV per atom below the crystal.", "In r²SCAN+rVV10, a gap as narrow as this crystal's is often half the real one, or less."]}, "run_times": {"this_property": ["r²SCAN+rVV10 relaxation in a fixed cell, 3 runs (8 atoms, 128 k-points): from 10 s (1 step) to 17 s (3 steps) on 4 vCPUs (Intel Xeon), summing to 43 s.", "r²SCAN+rVV10 single point with band energies, 3 runs (8 atoms): from 13 s (5×5×5 k-mesh, bands at 36 k-points) to 18 s (128 k-points, bands at 44 k-points) on 4 vCPUs (Intel Xeon), summing to 45 s.", "Together these used 5.9 vCPU-minutes."]}}